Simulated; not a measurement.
{"formula": "Sc3PdGaAl2Ge2", "space_group": "Amm2", "property": "electric field gradients and quadrupole couplings", "method": {"name": "r²SCAN", "program": "our DFT code", "known_error": "In our tests on 74 crystals, 83 quadrupole couplings of various elements lay typically 10% from the measured ones, and within 25% four times in five, though small ones can be far off."}, "notes": ["The gradients are for atoms at rest. Vzz is the tensor's principal value of largest size. A coupling is the size of eQVzz/h, for the isotope's tabulated quadrupole moment Q (Stone, IAEA, INDC(NDS)-0833, 2021). A site's number counts its element's sites in the structure's order.", "The gradient at Pd is what is left of large parts that cancel. In our repeats of gradients over 0.3 × 10²¹ V/m² that passed our other checks, our DFT code's and VASP's sizes differed by over a quarter at 3 of 36 sites of Pd and 12 of 55 of Pt."], "caution": "Some of these results are doubtful; see the notes after them.", "values": {"sites": {"Sc1": {"Vzz_1e21_V_per_m2": 0.5, "asymmetry": 0.9, "isotope": "45Sc", "quadrupole_coupling_size_MHz": 2.64, "highest_NQR_line_MHz": 0.517}, "Sc2": {"Vzz_1e21_V_per_m2": -0.48, "asymmetry": 0.19, "isotope": "45Sc", "quadrupole_coupling_size_MHz": 2.54, "highest_NQR_line_MHz": 0.542}, "Pd": {"Vzz_1e21_V_per_m2": 0.57, "asymmetry": 0.07, "isotope": "105Pd", "quadrupole_coupling_size_MHz": 9.16, "highest_NQR_line_MHz": 2.75}, "Ga": {"Vzz_1e21_V_per_m2": -5.49, "asymmetry": 0.21, "isotope": "69Ga", "quadrupole_coupling_size_MHz": 22.7, "highest_NQR_line_MHz": 11.4}, "Al": {"Vzz_1e21_V_per_m2": -1.77, "asymmetry": 0.47, "Vzz_axis": "along a", "isotope": "27Al", "quadrupole_coupling_size_MHz": 6.26, "highest_NQR_line_MHz": 1.81}, "Ge": {"Vzz_1e21_V_per_m2": -7.68, "asymmetry": 0.47, "isotope": "73Ge", "quadrupole_coupling_size_MHz": 36.4, "highest_NQR_line_MHz": 5.96}}}, "structure": {"cell": {"a": 4.065, "b": 11.502, "c": 6.71}, "sites": [["Sc", "2a", 0, 0, 0], ["Sc", "4d", 0, 0.2074, 0.3691], ["Pd", "2a", 0, 0, 0.5846], ["Ga", "2b", 0.5, 0, 0.3382], ["Al", "4e", 0.5, 0.1188, 0.7013], ["Ge", "4e", 0.5, 0.1691, 0.0775]], "relaxed_in": "r²SCAN", "starting_structure": "a calculated one from the Open Quantum Materials Database"}, "ground_state": {"method": "r²SCAN", "program": "our DFT code", "energy_above_hull_meV_per_atom": 6, "magnetic_order": "none"}, "notes_on_the_results": {"notes": ["By Löwdin's projections, Al's p orbital along the axis of Vzz holds 0.95 electrons, and the two across it 0.72 each on average. These counts move charge from anions to cations, so they compare only between sites with like neighbours, and to about 0.03 electron. In our tests such counts followed large changes of a gradient, but not always those of about 10%.", "At Sc1, Sc2, Pd, Ga and Ge, a coarser mesh of k-points may change the gradient by up to a quarter, or by 0.04 × 10²¹ V/m² where it is small.", "Where the asymmetry is near 1, Vzz's sign and axis say little."]}, "run_times": {"this_property": ["Our DFT code, r²SCAN single point with electric field gradients, 2 runs (9 atoms): 17 s (1,152 k-points) and 30 s (2,496 k-points) on 16 vCPUs (AMD EPYC).", "Our DFT code, r²SCAN single point (9 atoms, 540 k-points): 48 s on 4 vCPUs (AMD EPYC).", "Together these used 16 vCPU-minutes."]}}